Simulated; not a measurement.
{"formula": "BiSe2", "space_group": "C2/m", "property": "point defect", "of": {"defect": "O on Se's site", "site": ["Se", "4i", 0.351, 0, 0.3911]}, "method": {"name": "HSE06 supercell at one k-point, with the atoms held where r²SCAN+rVV10 left them after a search in PBEsol, and corrected for its size", "program": "VASP 6.6.1, with our DFT code for the band gap and the permittivities, and pydefect 0.10.1 for the correction"}, "notes": ["Charges from +2 to −2 were calculated, in a supercell of 48 atoms whose images lie 11.5 Å apart. There, at one mean-value k-point, away from Γ, VASP relaxed 17 defect structures with PBEsol, and then, with r²SCAN+rVV10, the best at each charge that the defect held. A relaxation stops, often at its first step in the second functional, once it is predicted to gain under 4 meV more in the first or 8 meV in the second, and that gain is counted. One that runs out of steps may have up to 50 meV left. The size correction (after Kumagai and Oba) uses a static permittivity of 13 to 93 by axis. Of two sites it is on the one that is lowest at a charge of 0, by 0.49 eV in PBEsol. Its other charges were started only there, and on another site its levels may differ.", "An electron that might trap itself beside it wasn't sought. Only the nearest neighbours are listed, so longer bonds may be left out.", "The remaining notes are on the crystal's structure and ground state.", "The ground state's two gaps alone don't show whether spin–orbit coupling has inverted the bands.", "Without spin–orbit coupling, the gap in r²SCAN+rVV10 of a compound of Pb, Bi or Po can be far wider than the real one, as it is in PbTe and Bi₂Te₃.", "With spin–orbit coupling a gap in r²SCAN+rVV10 is usually too narrow, unless the bands are inverted, so it needn't be nearer the real one than the gap without."], "caution": "The crystal's structure or ground state is in some doubt; see the notes after the results.", "structure": {"cell": {"a": 11.213, "b": 4.103, "c": 8.035, "beta": 107.4}, "sites": [["Bi", "4i", 0.1013, 0, 0.3275], ["Se", "4i", 0.351, 0, 0.3911], ["Se", "4i", 0.3903, 0, 0.9299]], "relaxed_in": "r²SCAN+rVV10", "starting_structure": "a calculated one from the Alexandria database"}, "values": {"host_band_gap_eV": 1.03, "stable_charges": [0], "transition_levels": []}, "ground_state": {"method": "r²SCAN+rVV10", "program": "our DFT code", "energy_above_hull_meV_per_atom": 37, "magnetic_order": "none"}, "notes_on_the_results": {"notes": ["VASP then ran HSE06 on one of the defect's structures and on the perfect cell, with the atoms held. Those are the states that were stable in r²SCAN or might become so, and the hybrid hasn't tested any other charge. The valence-band top is the perfect cell's highest level, moved by r²SCAN's step from its k-point to the true top, and the gap of 1.0 eV is HSE06's by our DFT code. These values leave out spin–orbit coupling, which narrows the ground state's gap by 0.50 eV.", "The defect is neutral at every Fermi level, with no level found in the gap. No positive state was found to be stable in the gap. No negative state was found to be stable in the gap.", "Counting from the valence-band top, the study from r²SCAN+rVV10's energies, in the same gap, has no level in the gap.", "At a charge of 0, it has 3 Bi at 2.15 to 2.38 Å and 1 Se at 3.46 Å, where Se had 3 Bi at 2.69 to 2.98 Å and 1 Se at 3.28 Å, and lies 0.8 Å off the site.", "The remaining notes are on the crystal's structure and ground state.", "The crystal's relaxation moved far from the starting structure.", "The crystal's relaxation began in space group P-1 with 6 atoms in the primitive cell, and ended within 0.03 Å of the higher symmetry of space group C2/m.", "Another structure of this formula, one from the Materials Project in space group C2/m too but with its atoms arranged differently, lies 22 meV per atom below the crystal."], "on_the_method": {"known_error": "This sort of defect wasn't checked systematically, but donors' levels deeper than 0.1 eV were 0.3 eV from measured ones on average, and anion vacancies' 0.5 eV."}}, "run_times": {"this_property": ["Our DFT code, r²SCAN single point, 2 runs (6 atoms): 9 s (64 k-points) and 16 s (216 k-points) on 4 vCPUs (AMD EPYC).", "Our DFT code, r²SCAN single point with band energies (6 atoms, 160 k-points, bands at 371 k-points): 13 s on 16 vCPUs (AMD EPYC).", "Our DFT code, r²SCAN single point with band energies, 4 runs (6 atoms, 160 k-points): from 15 s (bands at 45 k-points) to 19 s (bands at 15 k-points) on 4 vCPUs (AMD EPYC), summing to 71 s.", "Our DFT code, HSE06 single point with band energies (6 atoms, 105 k-points, bands at 8 k-points): 3.0 min on 16 vCPUs (AMD EPYC).", "Our DFT code, r²SCAN single point with band energies (6 atoms, 120 k-points, bands at 4 k-points): 11 s on 4 vCPUs (AMD EPYC).", "Our DFT code, r²SCAN DFPT Γ-point phonons, permittivity and Born charges with their ground state (6 atoms, 160 k-points, 972-point k-mesh for the density and further k-points of its own for the field's response): 88 s on 16 vCPUs (AMD EPYC).", "pydefect, finite-size charge corrections, 15 runs: 2 to 3 s each on 4 vCPUs, summing to 33 s.", "Its runs, timed or not, include those on the perfect crystal, and the semilocal search for the defect's structures."]}}